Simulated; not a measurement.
{"formula": "K3ZnNi2F9", "space_group": "P-3m1", "property": "electric field gradients and quadrupole couplings", "method": {"name": "r²SCAN+U (U = 2.4 eV on Ni)", "program": "our DFT code", "known_error": "In our tests on 74 crystals, none a known magnet or with a U, 83 quadrupole couplings lay typically 10% from the measured ones, but small ones can be far off, and in four salts with nearly degenerate d orbitals Fe's Mössbauer splittings were mostly 1.6 to 3 times too large."}, "notes": ["The gradients are for atoms at rest. Vzz is the tensor's principal value of largest size. A coupling is the size of eQVzz/h, for the isotope's tabulated quadrupole moment Q (Stone, IAEA, INDC(NDS)-0833, 2021). A site's number counts its element's sites in the structure's order.", "The gradient at Ni is less sure than the known error says. In our repeats of gradients over 0.3 × 10²¹ V/m² that passed our other checks, our DFT code's and VASP's sizes differed by over a quarter at 17 of 48 sites of Ni and 12 of 44 of Ir, against 4% of all others.", "The gradients are those of the magnetic state, whose order, uneven filling of the orbitals or slight distortion can give a site a gradient or an asymmetry that the structure's symmetry forbids. Where it makes a site's atoms differ, the largest is given. An NQR line leaves out the hyperfine field of that order, which would split it.", "The remaining notes are on the crystal's structure and ground state.", "In our tests on five chlorides and bromides, the gap in r²SCAN with a U was up to 1.5 eV too narrow. We have tested no fluoride, whose gap may be several eV too narrow.", "r²SCAN+U can choose the wrong magnetic order, or give one to a crystal that really has none."], "caution": "The crystal's structure or ground state is in some doubt; see the notes after the results.", "structure": {"cell": {"a": 5.691, "c": 6.97}, "sites": [["K", "1a", 0, 0, 0], ["K", "2d", "1/3", "2/3", 0.3319], ["Zn", "1b", 0, 0, 0.5], ["Ni", "2d", "1/3", "2/3", 0.8337], ["F", "3e", 0.5, 0, 0], ["F", "6i", 0.1674, 0.8326, 0.6675]], "relaxed_in": "r²SCAN+U (U = 2.4 eV on Ni)", "starting_structure": "a calculated one from the Alexandria database"}, "values": {"sites": {"K1": {"Vzz_1e21_V_per_m2": 0.055, "asymmetry": 0.0, "isotope": "39K", "quadrupole_coupling_size_MHz": 0.08, "highest_NQR_line_MHz": 0.04}, "K2": {"Vzz_1e21_V_per_m2": -0.026, "asymmetry": 0.0, "isotope": "39K", "quadrupole_coupling_size_MHz": 0.038, "highest_NQR_line_MHz": 0.019}, "Zn": {"Vzz_1e21_V_per_m2": 0.0}, "Ni": {"Vzz_1e21_V_per_m2": 0.009, "asymmetry": 0.0, "isotope": "61Ni", "quadrupole_coupling_size_MHz": 0.034, "highest_NQR_line_MHz": 0.017}, "F1": {"Vzz_1e21_V_per_m2": 10.7, "asymmetry": 0.0}, "F2": {"Vzz_1e21_V_per_m2": 9.99, "asymmetry": 0.0}}}, "ground_state": {"method": "r²SCAN+U", "program": "our DFT code", "energy_above_hull_meV_per_atom": 2, "magnetic_order": "antiferromagnetic"}, "notes_on_the_results": {"notes": ["At Zn, Vzz is under 0.005 in size, and is counted as zero.", "The remaining notes are on the crystal's structure and ground state.", "In rougher runs, whose k-points may differ, another magnetic order lies only 1.3 meV per Ni above the one that is given, and has a gap in r²SCAN+U that is about 0.4 eV narrower."]}, "run_times": {"this_property": ["Our DFT code, r²SCAN+U single point with electric field gradients (15 atoms, 243 k-points, spin-polarised): 26 s on 16 vCPUs (Intel Xeon)."]}}